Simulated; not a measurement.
{"formula": "K(IF5)2(HF2)", "space_group": "I4/mcm", "property": "vacancy", "of": {"defect": "F vacancy", "site": ["F", "8h", 0.2907, 0.7907, 0], "charge": 0}, "method": {"name": "r²SCAN supercell, relaxed in a fixed cell", "program": "dft", "known_error": "In 25 pure metals the vacancy's energy was 0.3 eV from the measured one on average and up to 1.1 eV off, and five vacancies other than O's in compounds with a gap were 0.2 to 1.1 eV too low; no alloy or metallic compound was checked, and of magnetic compounds only two oxides, whose O vacancies were 0.3 and 0.9 eV too high."}, "notes": ["It is in a supercell of 128 atoms that repeats every 13.9 Å.", "In the compound the chemical potential of F is at most its element's, and wherever it is lower, the vacancy costs less by as much.", "Only the neutral defect was calculated, though in a crystal with a gap a charged one may cost less.", "An element's sites are numbered in the order in which the structure lists them.", "The values leave out spin–orbit coupling.", "The remaining notes are on the crystal's structure and ground state.", "The gap of a halide in r²SCAN is typically 25 to 35% too narrow, by our tests.", "With spin–orbit coupling a gap in r²SCAN is usually too narrow, so it needn't be nearer the real one than the gap without."], "values": {"formation_energy_with_its_atom_put_in_its_element_eV": 3.36, "the_same_with_no_atom_moved_eV": 3.47, "element_as": "F₂ molecules", "change_of_net_moment_muB": 1.0}, "structure": {"cell": {"a": 9.812, "c": 10.586}, "sites": [["K", "4a", 0, 0, 0.25], ["H", "4b", 0, 0.5, 0.25], ["I", "8h", 0.157, 0.657, 0], ["F", "8g", 0, 0.5, 0.1422], ["F", "8h", 0.2907, 0.7907, 0], ["F", "32m", 0.0834, 0.2215, 0.3749]], "relaxed_in": "r²SCAN", "starting_structure": "a measured one from the Crystallography Open Database"}, "ground_state": {"method": "r²SCAN", "program": "dft", "energy_above_hull_meV_per_atom": 0, "magnetic_order": "none"}, "notes_on_the_results": {"notes": ["Of the sites that DFT relaxed, the cheapest is F2.", "Relaxing moves the nearest atom, I, by under 0.01 Å.", "The crystal's gap in r²SCAN is 5.36 eV, and the vacancy leaves 1.0 electrons in it, about 1.1 eV above the valence band, and 1.0 empty states in it, about 2.7 eV above the valence band.", "A learned potential (PET-OMat) gave DFT its first guesses. It also pushed the atoms around this vacancy to look for other minima, and the lowest that it reached in that way led DFT to a higher form. Also relaxed: F3 from its first guess, 0.07 eV higher (its largest move is F's 1.36 Å, its shortest new contact is F–F at 2.87 Å and its highest filled level lies about 2.2 eV above the valence band); F2 from a pushed guess, 0.09 eV higher (its largest move is F's 1.23 Å and its highest filled level lies about 2.3 eV above the valence band); F3 from a pushed guess, 0.25 eV higher (its largest move is F's 3.01 Å, its shortest new contact is F–H at 2.71 Å and its highest filled level lies about 2.1 eV above the valence band); F1 from a pushed guess, 0.54 eV higher; F1 from its first guess, 1.18 eV higher."]}, "run_times": {"this_property": ["The learned potential PET-OMat, relaxations of a supercell with a vacancy (127 atoms, 3 defect positions): 9.4 min on 16 vCPUs (AMD EPYC).", "r²SCAN relaxation in a fixed cell, 17 runs (4 k-points): from 56 s (128 atoms, 11 steps) to 3.2 min (127 atoms, 25 steps) on 16 vCPUs (AMD EPYC), summing to 33 min.", "r²SCAN single point, 23 runs (127 atoms, spin-polarised): from 36 s (4 k-points) to 1.8 min (2×2×2 k-mesh) on 16 vCPUs (AMD EPYC), summing to 22 min.", "r²SCAN single point, 2 runs (32 atoms): 11 s (16 k-points) and 12 s (32 k-points) on 4 vCPUs (AMD EPYC).", "Together these used 17 vCPU-hours.", "Its runs, timed or not, include those on the perfect crystal, but not any shared ones behind its element's energy."]}}